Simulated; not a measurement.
{"formula": "Nb3SeIBr3Cl3", "space_group": "P3m1", "property": "band gap", "method": {"name": "HSE06, without phonons or spin–orbit coupling, but for the values that name the coupling", "program": "dft", "known_error": "We have no test on such crystals, and in our tests on other compounds of early transition metals HSE06 was usually wider than the measured gap, mostly an edge of absorption, by 0.4 to 1.0 eV."}, "notes": ["The change that spin–orbit coupling makes to the gap is from HSE06 made self-consistent with it."], "values": {"band_gap_eV": 1.63, "gap_type": "direct", "valence_top_at": "M", "conduction_bottom_at": "M", "least_direct_gap_eV": 1.63, "band_gap_with_spin_orbit_eV": 1.63, "least_direct_gap_with_spin_orbit_eV": 1.63}, "structure": {"cell": {"a": 7.133, "c": 6.388}, "sites": [["Nb", "3d", 0.1338, 0.8662, 0], ["Se", "1a", 0, 0, 0.2986], ["I", "1b", "1/3", "2/3", 0.739], ["Br", "3d", 0.502, 0.498, 0.22], ["Cl", "3d", 0.8375, 0.1625, 0.7574]], "relaxed_in": "r²SCAN+rVV10", "starting_structure": "a calculated one from the Open Quantum Materials Database"}, "ground_state": {"method": "r²SCAN+rVV10", "program": "dft", "energy_above_hull_meV_per_atom": 0, "band_gap_eV": 0.96, "band_gap_with_spin_orbit_eV": 0.96, "magnetic_order": "none"}, "run_times": {"this_property": ["HSE06 single point with band energies, 2 runs (11 atoms): 22 s (18 k-points, bands at 1 k-point) and 1.7 min (80 k-points, bands at 4 k-points) on 16 vCPUs (Intel Xeon).", "HSE06+SOC single point with band energies (11 atoms, 18 k-points, bands at 1 k-point): 3.7 min on 16 vCPUs (Intel Xeon).", "Together these used 92 vCPU-minutes."]}}